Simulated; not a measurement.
{"formula": "C5H11MnNO6", "space_group": "Cc", "property": "magnetic ordering temperature, exchange couplings and magnons", "method": {"name": "r²SCAN+U+rVV10 (U = 1.7 eV on Mn) fit to collinear orders' energies, with a classical Monte Carlo", "program": "The DFT code and UppASD 6.0.2", "known_error": "On oxides and fluorides with a U it was mostly too low, and came within a quarter of the measured ordering temperature for 7 of 9 in our first test but only 1 of 11 in a second, where it gave 0.1 to 2 times the measured one, and it was far too high for a ferromagnetic iodide."}, "notes": ["The couplings are from the energies of collinear orders, with the relaxed crystal held. 16 runs were made, in cells of up to 96 atoms. The k-meshes have 12 to 24 points.", "The magnons are from linear spin-wave theory without anisotropy.", "The Curie–Weiss temperature is much rougher than an ordering temperature, and can have the wrong sign where couplings compete.", "A coupling's neighbours are the number of such pairs that an atom of its first site has, on average.", "With the same couplings, quantum spins S would have mean-field and Curie–Weiss temperatures (S + 1)/S times as large as these classical ones.", "With a U the couplings and magnons may still be too strong. Classical spins order too low, which can hide that in the temperature.", "The remaining notes are on the crystal's structure and ground state.", "In our tests on oxides of divalent Mn or Ni, the gap in r²SCAN with a U was mostly too narrow, by up to 1.8 eV.", "r²SCAN+U+rVV10 can choose the wrong magnetic order, or give one to a crystal that really has none."], "caution": "The crystal's structure or ground state is in some doubt; see the notes after the results.", "structure": {"cell": {"a": 14.338, "b": 8.312, "c": 8.729, "beta": 121.81}, "sites": [["N", "4a", 0.0028, 0.1977, 0.0046], ["H", "4a", 0.0105, 0.3927, 0.8585], ["H", "4a", 0.0525, 0.336, 0.5162], ["H", "4a", 0.0622, 0.2074, 0.8313], ["H", "4a", 0.1118, 0.1677, 0.2836], ["H", "4a", 0.1128, 0.3624, 0.1963], ["H", "4a", 0.1756, 0.1969, 0.1569], ["H", "4a", 0.269, 0.0425, 0.0268], ["H", "4a", 0.2955, 0.4369, 0.4444], ["H", "4a", 0.4169, 0.2626, 0.2247], ["H", "4a", 0.4407, 0.253, 0.5184], ["H", "4a", 0.4903, 0.4264, 0.4873], ["Mn", "4a", 0.3014, 0.2514, 0.7652], ["C", "4a", 0.0534, 0.2031, 0.5175], ["C", "4a", 0.1083, 0.2333, 0.1729], ["C", "4a", 0.2645, 0.4752, 0.0024], ["C", "4a", 0.3287, 0.0281, 0.5114], ["C", "4a", 0.4974, 0.2367, 0.3425], ["O", "4a", 0.1437, 0.1317, 0.6011], ["O", "4a", 0.2504, 0.3331, 0.9453], ["O", "4a", 0.2456, 0.4752, 0.6193], ["O", "4a", 0.3562, 0.1644, 0.5872], ["O", "4a", 0.3653, 0.0299, 0.921], ["O", "4a", 0.4619, 0.3683, 0.9331]], "relaxed_in": "r²SCAN+U+rVV10 (U = 1.7 eV on Mn)", "starting_structure": "a measured one from the Crystallography Open Database"}, "values": {"neel_temperature_K": 9.3, "mean_field_temperature_K": 13, "curie_weiss_temperature_K": -13, "model_keeps_the_order": true, "magnon_bandwidth_meV": 1.4, "fastest_magnon_speed_km_per_s": 0.77, "mean_spins_with_what_they_induce_μB": {"Mn": 5.0}, "chief_couplings": [{"pair": "Mn–Mn", "distance_Å": 6.01, "neighbours": 2, "spins": "opposed", "J_meV": -0.66}, {"pair": "Mn–Mn", "distance_Å": 6.04, "neighbours": 2, "spins": "opposed", "J_meV": -0.48}, {"pair": "Mn–Mn", "distance_Å": 6.12, "neighbours": 2, "spins": "opposed", "J_meV": -0.55}, {"pair": "Mn–Mn", "distance_Å": 8.29, "neighbours": 2, "spins": "parallel", "J_meV": -0.01}, {"pair": "Mn–Mn", "distance_Å": 8.31, "neighbours": 2, "spins": "parallel", "J_meV": -0.01}]}, "measured": ["Measured: Néel temperature 8.5 K (roughly, by magnetometry)."], "ground_state": {"method": "r²SCAN+U+rVV10", "program": "dft", "energy_above_hull_meV_per_atom": 120, "magnetic_order": "antiferromagnetic"}, "notes_on_the_results": {"notes": ["They are fitted to E = −Σ J e·e over pairs of unit vectors, so a positive J favours parallel spins. There are 7 couplings, out to 8.7 Å, which take in those of longer bonds. Of the couplings, 2 are too small to tell from none, and taken as none. The fit misses the energies by 0.00 meV per spin, where those energies span 3.4 meV per spin.", "All of one atom's couplings add up to: Mn +3.36 meV. In such a sum each counts as positive where it favours this order. In the model, parallel spins lie 3.4 meV per spin above this order, with the structure held.", "In the model this order is stable against every small turn, so no spiral, canting or other order lies lower.", "The remaining notes are on the crystal's structure and ground state.", "In rougher runs, whose k-points may differ, another magnetic order lies only 2.3 meV per Mn above the one that is given, and has a gap in r²SCAN+U+rVV10 that is about 0.4 eV narrower."]}, "run_times": {"this_property": ["r²SCAN+U+rVV10 single point, 16 runs (spin-polarised): from 10 s (48 atoms, 24 k-points) to 53 s (96 atoms, 12 k-points) on 16 vCPUs, summing to 8.0 min.", "UppASD, classical Heisenberg Monte Carlo temperature scan with the model's ground state and spin waves (2 spins and 10 couplings per cell, supercells of some thousands of spins): 18 s on 16 vCPUs (AMD EPYC).", "Together these used 2.2 vCPU-hours."]}}